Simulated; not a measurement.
{"formula": "La2Pt3Sn", "space_group": "P6_3/mmc", "property": "optical response and colour of a metal", "method": {"name": "r²SCAN", "program": "dft", "known_error": "In our tests on 21 metals, its reflectance near 633 nm missed the measured one by 4 percentage points in the median, but by 19 to 28 in copper, TiN and AuAl₂, and in an earlier test by 38 in VN."}, "notes": ["The spectrum is that of independent particles, without local fields or spin–orbit coupling. The free electrons' damping isn't calculated, but taken as 0.1 eV. The transitions between bands are smeared by 0.1 eV, and their lifetimes, which would smooth peaks and dips, are left out.", "A reflectance is a flat surface's at normal incidence, and the colour is that of its mirror reflection in daylight. They and ε are means over polarisations. The film is free-standing and has that mean ε, and the sunlight is AM1.5G. The sphere is far smaller than the wavelength, and a value for a range is a mean over photon energy. The dip is the lowest clear local minimum from 390 to 750 nm, and its place is only rough.", "r²SCAN misplaces the f levels of La, so the transitions from or to them are unreliable.", "The lowest plasmon is taken as the first energy at which ε₁ rises through zero with an ε₂ under 2, or under 5 if that zero is sharp. The strongest peak of energy loss can lie far higher. Over 8 eV ε₁ often grazes zero, so the plasmon can be many eV wide, and another zero could have counted. Its energy hasn't been tested against measurement."], "structure": {"cell": {"a": 4.537, "c": 16.364}, "sites": [["La", "4e", 0, 0, 0.1191], ["Pt", "2c", "1/3", "2/3", 0.25], ["Pt", "4f", "1/3", "2/3", 0.5011], ["Sn", "2d", "1/3", "2/3", 0.75]], "relaxed_in": "r²SCAN", "starting_structure": "a calculated one from the Alexandria database"}, "values": {"unscreened_plasma_energy_of_free_electrons_eV": 2.8, "least_unscreened_plasma_energy_over_polarisations_eV": 1.61, "polarisation_of_plasmon_and_onset": "across c", "lowest_plasmon_eV": 11.31, "interband_onset_eV": null, "reflectance_percent": {"450 nm": 52, "550 nm": 45, "633 nm": 53, "650 nm": 53}, "permittivity_at_633_nm": {"ε1": 3.7, "ε2": 21}, "dip_in_reflectance": {"wavelength_nm": 550, "reflectance_percent": 45}, "interband_ε2": {"0.5 eV": 37, "0.75 eV": 28, "1 eV": 27, "1.25 eV": 20, "1.5 eV": 32, "2 eV": 20, "3 eV": 16, "5 eV": 9.3}, "colour_CIELAB": {"L*": 75, "a*": 6, "b*": -4, "C*": 7}, "sunlight_absorbed_by_an_opaque_piece_percent": 47, "daylight_through_a_10_nm_film_percent": 25, "width_of_hyperbolic_range_eV": 0.0, "absorption_of_a_small_sphere_in_water_um2_per_um3": {"400 to 700 nm": 13, "700 to 1350 nm": 4.9}, "mean_interband_ε2_from_800_to_2500_nm": 27}, "ground_state": {"method": "r²SCAN", "program": "dft", "energy_above_hull_meV_per_atom": 77, "magnetic_order": "none"}, "notes_on_the_results": {"notes": ["The free electrons' plasma energy is 2.80 eV (3.2 across c and 1.6 along c). The plasmon is given for light polarised across c, where the crystal conducts best. That polarisation's ε₁ first rises through zero at 0.95 eV, but with an ε₂ of 26 that is too damped to count as a plasmon. The lowest zero that is sharp, or has little loss, is the plasmon at 11.31 eV. By axis, the lowest plasmons are: none under 8 eV (a zero at 0.95 eV is too damped) across c and 6.16 eV (a zero at 0.20 eV is too damped) along c.", "Up to 8 eV, the mean ε₂ of the transitions between bands has local peaks of 33 at 1.5 eV and 5.4 at 6.9 eV. For light polarised across c, the ε₂ of the transitions between bands is already over 1 at 0.3 eV, the lowest energy that is looked at, so no onset is given. A clear window, in which it stays under 1 just above the plasmon, is looked for only where the plasmon lies under 5 eV.", "At 633 nm, by axis, ε is 7.0 + 26i across c and −2.8 + 11i along c. Depending on the polarisation, it reflects 55% across c and 50% along c, a contrast of 5 points.", "Between 0.5 and 5 eV, a small sphere of it in water absorbs with its most prominent peak at 2.10 eV, where its cross-section for each volume is 14 μm² per μm³ and ε is 0.11 + 8.0i for the polarisation that absorbs most. By 5 eV that cross-section has risen further, to 55. The sphere's plasmon needs ε₁ near −3.5 and a small ε₂.", "From 3.60 eV to 4.36 eV, ε₁ is negative for one polarisation and positive for another, and that is the widest of several such stretches. But to count as hyperbolic it has to be larger in size than ε₂ in both, and no such range is 0.05 eV wide. Within that stretch it comes nearest at 3.76 eV, where ε is −3.4 + 8.0i across c and 1.4 + 8.5i along c."]}, "run_times": {"this_property": ["r²SCAN single point with independent-particle optics (12 atoms, 300 k-points, 252 bands, k·p interpolation between the k-points): 4.0 min on 4 vCPUs (Intel Xeon)."]}}